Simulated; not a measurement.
{"material": "bilayer ZrNbS₄", "family": "van der Waals bilayers", "design": {"layer": "ZrNbS4"}, "joint": "bilayer ZrNbS₄", "method": "Two layers in vacuum, at 0 K, with their atoms and lattice relaxed in r²SCAN+rVV10 (PAW, 500 eV, and 700 eV for the lattice). They are also pressed up to 1.2 Å closer and relaxed again, and the lower minimum is kept. Stiffnesses are those between the layers' centres of mass, with each plane of atoms free to move as a whole, and that for shear is the mean of two directions. The parted layers keep the joint's lattice. Where a crystal has two unlike gaps that alternate, only one is calculated. Band gaps are found on a k-mesh, where any spin–orbit shift is r²SCAN's, and any shift to HSE06 is interpolated from a mesh that may be coarser. Energies and forces have no spin–orbit coupling or dipole correction. No other stacking, magnetic order or charge-density wave is sought.", "check_against_measurements": {"summary": "Against the shear modes of few-layer graphene, hBN and 18 stacks of chalcogenides, measured by Raman scattering or pump and probe, the mean shear stiffness was 38% off in a change between two of them, and it met the check's bar only without Bi₂Te₃ (Zhao et al., 2014), which had been set aside beforehand. It was too low in every case, and by 26 to 62% in the tellurides, among them MnBi₂Te₄ (Bartram et al., 2022), the only magnet or ternary, and one crystal's softer direction was threefold off (Froehlicher et al., 2017). Against breathing modes the normal stiffness was too low in 17 of 20 crystals, and most of its error is from Bi₂Te₃ and MnBi₂Te₄, whose measurements others contradict. The gap was 0.15 Å wider on average than 26 bulk crystals' (Crystallography Open Database), or 0.08 Å without the four whose outermost atoms are pnictogens. The work of separation missed its bar, and at 0.19 J/m² off in a change did no better than predicting none.", "properties": {"shear stiffness": {"bar": "met", "least_change_taken_as_resolved": "40%"}, "normal stiffness": {"bar": "missed, with an error in a change of 76% on all 20 crystals, against a bar of 28%, and 104% for predicting no change", "least_change_taken_as_resolved": "80%"}, "gap between the layers": {"bar": "missed, with an error in a change of 0.33 Å, against a bar of 0.15, and 0.64 for predicting no change", "least_change_taken_as_resolved": "0.35 Å"}}, "failed": {"work of separation": "an error in a change of 0.19 J/m², against a bar of 0.10 and 0.19 for predicting no change"}}, "start": "The layers began as they lie in a library's structure of the crystal, which a learned potential had relaxed. The library doesn't list that structure as measured. Their gap began at 3.30 Å. Once relaxed, they were pressed 1.2 Å closer and relaxed again, which led to the same energy, within 0.002 J/m².", "spins": "The calculation has no spin polarisation.", "k_mesh": [15, 9], "values": {"normal_stiffness_GPa_per_nm": 71.0, "breathing_mode_per_cm": 40.6, "breathing_mode_share_of_rigid_motion": 1.0, "shear_stiffness_GPa_per_nm": 21.0, "shear_modes_per_cm": [21.6, 22.6], "gap_between_outermost_nuclei_angstrom": 2.905, "nearest_atoms": "S–S", "nearest_distance_angstrom": 3.52, "work_of_separation_J_per_m2": 0.322, "rigid_pull_angstrom_and_J_per_m2": [[-0.3635, 0.0722], [-0.1835, 0.0151], [-0.0035, 0.0], [0.1765, 0.0094], [0.3565, 0.0318], [0.5365, 0.0599], [0.7165, 0.0892], [0.8965, 0.1174], [1.0765, 0.1432]], "one_layer_as_it_lies_in_the_joint": {"method": "r²SCAN+rVV10 without spin–orbit coupling", "band_gap_eV": 0}, "bilayer": {"method": "r²SCAN+rVV10 without spin–orbit coupling", "band_gap_eV": 0}}, "structure_before_relaxing": {"lattice_angstrom": [[3.5175, 0.0, 0.0], [0.0, 6.1281, 0.0], [0.0, 0.0, 25.92]], "symbols": ["Nb", "S", "S", "S", "Zr", "S", "Nb", "S", "S", "S", "Zr", "S"], "positions_angstrom": [[0.0, 6.099, 9.796], [0.0, 4.115, 11.311], [0.0, 1.956, 8.282], [1.759, 5.121, 8.298], [1.759, 3.035, 9.796], [1.759, 0.949, 11.295], [1.759, 3.064, 16.124], [1.759, 1.08, 17.638], [1.759, 5.049, 14.609], [0.0, 2.086, 14.625], [0.0, 0.0, 16.124], [0.0, 4.042, 17.622]], "layer": [0, 0, 0, 0, 0, 0, 1, 1, 1, 1, 1, 1]}, "structure": {"lattice_angstrom": [[3.5039, 0.0, 0.0], [0.0, 6.1167, 0.0], [0.0, 0.0, 25.92]], "symbols": ["Nb", "S", "S", "S", "Zr", "S", "Nb", "S", "S", "S", "Zr", "S"], "positions_angstrom": [[0.0, 6.079, 10.016], [0.0, 4.103, 11.509], [0.0, 1.938, 8.504], [1.752, 5.109, 8.525], [1.752, 3.022, 10.002], [1.752, 0.944, 11.496], [1.752, 3.068, 15.907], [1.752, 1.092, 17.42], [1.752, 5.043, 14.414], [0.0, 2.085, 14.427], [0.0, 0.007, 15.921], [0.0, 4.038, 17.398]], "layer": [0, 0, 0, 0, 0, 0, 1, 1, 1, 1, 1, 1]}, "run_times": ["r²SCAN+rVV10 relaxation of the lattice in the DFT code, 2 runs (12 atoms): 128 to 204 s each on 16 vCPUs (Intel Xeon).", "r²SCAN+rVV10 relaxation (12 atoms): 14 s on 16 vCPUs (Intel Xeon).", "r²SCAN+rVV10 relaxation, 2 runs (6 atoms): 122 to 123 s each on 4 vCPUs (AMD EPYC).", "r²SCAN+rVV10 single points, 6 runs (12 atoms): 73 to 242 s each on 16 vCPUs (AMD EPYC, Intel Xeon).", "r²SCAN+rVV10 band edges, 2 runs (6 to 12 atoms): 7 to 17 s each on 16 vCPUs (AMD EPYC, Intel Xeon)."]}